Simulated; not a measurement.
{"formula": "Ba4B2ON4", "space_group": "Cmce", "property": "spin–orbit splittings at the band edges", "method": {"name": "r²SCAN with spin–orbit coupling", "program": "dft", "known_error": "In our tests on 11 semiconductors with no atom heavier than tellurium, r²SCAN's split-off energies were typically 5% under the measured ones (in Carrier and Wei, arXiv:cond-mat/0403409), while its gaps are usually too narrow, and its spin splittings have had only one test against measurement (Sakano et al., arXiv:1205.3005)."}, "notes": ["The bands, and so the gap, were made self-consistent with spin–orbit coupling, with no atom moved.", "The crystal has an inversion, which with time reversal keeps every level twofold, so no band's spins are split.", "Coordinates of k are in the reciprocal axes of the conventional cell.", "The remaining notes are on the crystal's structure and ground state.", "The gap in r²SCAN is typically 20 to 30% too narrow, by our tests."], "structure": {"cell": {"a": 15.812, "b": 7.295, "c": 7.323}, "sites": [["Ba", "8d", 0.1741, 0, 0], ["Ba", "8f", 0, 0.1937, 0.3064], ["B", "8d", 0.3623, 0, 0], ["O", "4a", 0, 0, 0], ["N", "16g", 0.1342, 0.1299, 0.6289]], "relaxed_in": "r²SCAN", "starting_structure": "a measured one from the Crystallography Open Database"}, "values": {"r²SCAN_gap_without_the_coupling_eV": 3.24, "r²SCAN_gap_with_the_coupling_eV": 3.24, "valence_top_at": "zone-boundary point k = (0.5, 0.5, 0.5)", "conduction_bottom_at": "near k = (0, 0.25, 0)", "valence_spin_splitting_meV": 0, "valence_spin_splitting_coefficient_α_eV_Å": 0, "conduction_spin_splitting_meV": 0, "conduction_spin_splitting_coefficient_α_eV_Å": 0}, "ground_state": {"method": "r²SCAN", "program": "dft", "energy_above_hull_meV_per_atom": 0, "magnetic_order": "none"}, "notes_on_the_results": {"notes": ["Without the coupling, neither edge is a threefold level that lies clear of the other bands, so no split-off energy is given."]}, "run_times": {"this_property": ["r²SCAN+SOC single point with band energies (22 atoms, 36 k-points, with a search for the band edges): 4.7 min on 16 vCPUs (AMD EPYC)."]}}